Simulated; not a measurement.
{"formula": "BaMo3O10", "space_group": "P2_1/c", "property": "point defect", "of": {"defect": "Nb on Mo's site", "site": ["Mo", "4e", 0.3296, 0.6473, 0.6348]}, "method": {"name": "r²SCAN supercell at one k-point, searched from several starting structures in PBEsol, relaxed in VASP, given its energies by single points in our DFT code, corrected for its size, and set against HSE06's band edges", "program": "VASP 6.6.1 for the supercells' structures, with our DFT code for their energies, our DFT code for the band edges and the permittivity, and pydefect 0.10.1 for the correction", "known_error": "Twenty-four acceptors' levels were 0.26 eV from measured ones on average, and mostly too deep; formation energies were 0.5 eV off for Schottky and Frenkel pairs, nearly all in halides, and a like calculation of neutral oxygen vacancies was 0.8 eV off. All those tests but the oxygen vacancies' had VASP's energies for the supercells, and not our DFT code's. The cells weren't relaxed again in our DFT code, which would usually change the energies only slightly."}, "notes": ["Where Nb has a partly filled d or f shell, its levels are less sure, since r²SCAN misplaces such a shell.", "The remaining notes are on the crystal's structure and ground state.", "The gap in r²SCAN is typically 20 to 30% too narrow, by our tests."], "caution": "Some of these results are doubtful; see the notes after them.", "structure": {"cell": {"a": 7.064, "b": 7.571, "c": 15.137, "beta": 106.35}, "sites": [["Ba", "4e", 0.1779, 0.1278, 0.3165], ["Mo", "4e", 0.2818, 0.137, 0.6002], ["Mo", "4e", 0.3296, 0.6473, 0.6348], ["Mo", "4e", 0.3479, 0.6276, 0.4148], ["O", "4e", 0.1069, 0.1468, 0.6607], ["O", "4e", 0.111, 0.6113, 0.6617], ["O", "4e", 0.1466, 0.1297, 0.4877], ["O", "4e", 0.189, 0.6152, 0.3066], ["O", "4e", 0.1961, 0.6359, 0.4909], ["O", "4e", 0.3439, 0.6128, 0.1195], ["O", "4e", 0.3663, 0.1205, 0.1149], ["O", "4e", 0.4332, 0.6394, 0.9157], ["O", "4e", 0.4318, 0.1128, 0.929], ["O", "4e", 0.4954, 0.135, 0.7577]], "relaxed_in": "r²SCAN", "starting_structure": "a calculated one from the Alexandria database"}, "values": {"host_band_gap_eV": 3.76, "stable_charges": [-1], "further_charges_may_be_stable": true, "transition_levels": [], "formation_energy_with_fermi_level_at_valence_band_top_eV": {"-1": 3.27}, "formation_energy_with_fermi_level_in_mid_gap_eV": 1.39, "growth_for_these_energies": {"favours_the_defect": "most", "chemical_potentials_from_elements_at_0_K_eV": {"Nb": -7.4, "Mo": -4.98}, "in_equilibrium_with": ["the phases into which the crystal would decompose, in its place", "O₂ gas at 1000 K and 1 bar", "solid MoO₃ from the Materials Project", "solid Nb₁₂MoO₃₃ (structure by analogy)"]}}, "ground_state": {"method": "r²SCAN", "program": "our DFT code", "energy_above_hull_meV_per_atom": 6, "magnetic_order": "none"}, "notes_on_the_results": {"notes": ["Charges from +3 to −1 were calculated, in a supercell of 112 atoms whose images lie 10.4 Å apart. There, at one mean-value k-point, away from Γ, VASP relaxed 19 defect structures with PBEsol, and then, with r²SCAN, the best at each charge that the defect held. A relaxation stops, often at its first step in the second functional, once it is predicted to gain under 4 meV more in the first or 8 meV in the second, and that gain is counted. One that runs out of steps may have up to 50 meV left. The size correction (after Kumagai and Oba) uses a static permittivity of 10 to 39 by axis. Of three sites it is on the one that is lowest at a charge of −1, by 0.29 and 0.39 eV in PBEsol. Its other charges were started only there, and on another site its levels may differ.", "Aligned by the mean electrostatic potential, HSE06's valence-band top lies 0.71 eV below r²SCAN's, and its conduction-band bottom 0.31 eV above r²SCAN's, whose gap is 2.75 eV with the supercell's settings. Unless it is said below, a deep level stays put while those edges move, so its depth changes by that edge's shift.", "The formation energies and levels are from single points in our DFT code with r²SCAN, at the same k-point, on the structures that VASP relaxed: the perfect cell's and the defect's at charges of +3, +2, +1, 0 and −1. The elements' energies are our DFT code's too, as the chemical potentials are. The structures, the spins, the orbitals that decide which states count and the relaxation that follows a capture are VASP's. So are r²SCAN's own gap and band edges above.", "At a charge of −1, it has 4 O at 1.81 to 2.10 Å, where Mo had 4 O at 1.73 to 2.08 Å. At a charge of +1, it has 6 O at 1.80 to 2.19 Å, where Mo had 6 O at 1.73 to 2.18 Å, and one O atom has moved 1.2 Å towards the defect's site, and two O have formed a bond of 1.46 Å. At a charge of +2, with one unpaired electron and 85% of the atoms' spin on two O, it has 5 O at 1.80 to 2.19 Å, where Mo had 6 O at 1.73 to 2.18 Å (of which 1 O is now 2.32 Å away), and lies 0.4 Å off the site, and one O atom has moved 1.4 Å towards the defect's site, and two O have formed a bond of 1.33 Å. At a charge of +3, it has 4 O at 1.79 to 2.07 Å, where Mo had 5 O at 1.73 to 2.12 Å (of which 1 O is now 2.27 Å away), and lies 0.6 Å off the site, and one O atom has moved 1.8 Å towards the defect's site, and two O have formed a bond of 1.29 Å.", "These energies put the crystal 6 meV per atom above its competing phases of other formulas, which is within the functional's error, so it is taken as level with them, which narrows the chemical potentials' range or fixes them.", "The following capture's numbers are only for information, and aren't settled, since the energy of one of its two charges isn't. At a charge of 0 the defect can capture an electron from the conduction-band bottom, which frees 2.49 eV. The atoms then move, by 3.3 amu^½ Å in mass-weighted distance, and give 1.33 eV to phonons, so the emission peaks at 1.17 eV. Of that relaxation, 0.27 eV is the correction for the cell's size, mostly for the ions' polarisation beyond it. The motion and its forces are only those within the cell. By the forces that set off that motion, the phonons' mean energy is 56 meV, and so the Huang–Rhys factor is 24. That makes the band 0.64 eV wide at half its height in the cold, and 0.72 eV at 300 K. The two states' parabolas cross 0.26 eV up, which is the classical barrier to capture without light. Any error in HSE06's gap passes into these energies. This capture is at the level (0/−1), 1.27 eV above the valence-band top and 2.49 eV below the conduction-band bottom. That isn't among the levels above, since the state at a charge of 0 misses being stable by 0.23 eV where it comes nearest. In that state, with one unpaired electron and 65% of the atoms' spin on one O, it has 5 O at 1.80 to 2.08 Å, where Mo had 5 O at 1.73 to 2.12 Å.", "At a charge of +1, but for the move of the valence-band top to HSE06's, holes are bound hardly more deeply than in the perfect crystal, if at all, and may lie on the host. So that charge isn't counted. Whether a charge more positive than −1 is stable isn't known, since that turns on an energy that this method can't give.", "These numbers aren't settled, and are only for information. With the Fermi level at the valence-band top, the formation energy came out at −1.42 eV at a charge of +3, −1.12 eV at +2, 0.27 eV at +1 and 2.00 eV at 0. Counted from the valence-band top, the runs put the level (+3/+2) at 0.30 eV, the level (+2/+1) at 1.39 eV and the level (+1/−1) at 1.50 eV.", "O₂ is taken as no richer than at 1000 K and 1 bar, and all else is at 0 K. With the Fermi level less than 0.49 eV below the conduction-band bottom its energy is below zero, so it would form until it had pushed the Fermi level back.", "This Nb has no valence electron left to give once the defect's charge is −1, so at +1 and +3 the further holes are on the host's atoms. Only the nearest neighbours are listed, so longer bonds may be left out. In such a compound of Mo, HSE06's gap may be too wide as well as too narrow, and the levels' depths err with it. The edges' error also passes into the formation energies of charged states, and of those with a shallow or localised carrier."]}, "run_times": {"this_property": ["Our DFT code, r²SCAN single point (56 atoms, 18 k-points): 12 s on 16 vCPUs (AMD EPYC).", "Our DFT code, HSE06 single point with band energies (56 atoms, 18 k-points, bands at 2 k-points): 11 min on 32 vCPUs (AMD EPYC).", "Our DFT code, r²SCAN single point with band energies (56 atoms, 24 k-points, bands at 4 k-points): 20 s on 16 vCPUs (AMD EPYC).", "Our DFT code, r²SCAN DFPT Γ-point phonons, permittivity and Born charges with their ground state (56 atoms, 24 k-points, further k-points of its own for the field's response): 6.3 min on 16 vCPUs (AMD EPYC).", "pydefect, finite-size charge corrections, 22 runs: 2 to 4 s each on 4 vCPUs, summing to 66 s.", "Our DFT code, r²SCAN single point, 6 runs (112 atoms, 1 k-point): from 63 s (charged cell) to 6.5 min (spin-polarised) on 4 vCPUs (Intel Xeon), summing to 16 min.", "Its runs, timed or not, include those on the perfect crystal, and any on an element, but not those behind its hull of competing phases."]}}